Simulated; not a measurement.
{"formula": "La2CuZn3Al4", "space_group": "P-4m2", "property": "orbital make-up of the electronic states", "method": {"name": "r²SCAN, with Löwdin's projections of the states", "program": "our DFT code", "known_error": "In our tests on 61 crystals, our DFT code and VASP agreed within 0.05 eV on a centre and 1 point on a share nine times in ten, but another choice of orbitals often changes a share by 10 to 60% of itself, and typically moves a centre by 0.1 eV, or by 0.3 for an early metal's d and 0.7 for a metal's p."}, "notes": ["Our DFT code projects the states on free atoms' orbitals, made orthogonal by Löwdin's method, and our own script averages over energy, so counts and shares are approximate.", "A shell's centre is the mean energy of the middle 80% of its filled states, over all its element's atoms, and its marks are the means around their 10% and 90% points. Its count includes its share of the bonds, so a formally empty shell has one too.", "In our tests against measurement (in arXiv:1505.05245 and arXiv:2007.11150), r²SCAN put the d states of Zn and Cd 1.6 to 3.2 eV too high.", "Energies are from the Fermi level, and states are counted down to −12 eV, or −17 for La 5d, Zn 3d and Al 3p. A shell may have gaps between its marks, so its centre is a mean and needn't be a level. Weight in a distant band can pull a mark far out, and the centre too.", "Densities of states are of both spins, and are converged to about 5%, except beside narrow peaks and in dips. Those at the Fermi level are averaged over about 0.1 eV, so beside a steep edge they take in its tail.", "The rest of the states lies in shells that aren't named, such as most elements' outer s, or in no orbital, as between the atoms. Most metals' empty p shells aren't projected on, so their neighbours' counts and shares take in part of that weight.", "The d shell of La is wide enough to take in part of the neighbours' states, so its weight in the filled states and at the Fermi level can be too high.", "The f shell of La is empty in the free atom, so its count is mixed in from other states, and its weight in the filled states and at the Fermi level depends much on the projection."], "values": {"filled_shells": {"La 5d": {"electrons_per_atom": 2.5, "centre_eV": -2.01, "lower_mark_eV": -6.1, "upper_mark_eV": -0.3}, "La 4f": {"electrons_per_atom": 0.1, "centre_eV": -1.58, "lower_mark_eV": -4.6, "upper_mark_eV": -0.2}, "Cu 3d": {"electrons_per_atom": 9.7, "centre_eV": -3.18, "lower_mark_eV": -3.7, "upper_mark_eV": -2.4}, "Zn 3d": {"electrons_per_atom": 9.9, "centre_eV": -7.52, "lower_mark_eV": -7.7, "upper_mark_eV": -7.3}, "Al 3p": {"electrons_per_atom": 2.7, "centre_eV": -2.64, "lower_mark_eV": -7.0, "upper_mark_eV": -0.6}}, "states_at_the_fermi_level_per_eV_per_atom": 0.35, "mean_states_per_eV_per_atom_in_ranges_from_the_fermi_level": {"−1.5 to 0 eV": 0.55, "−0.3 to 0 eV": 0.39, "0 to 0.3 eV": 0.35, "0 to 1.5 eV": 0.32}, "shares_at_the_fermi_level_percent": {"La 5d": 41, "Al 3p": 35, "La 4f": 4, "Cu 3d": 3, "Zn 3d": 1, "the rest": 15}, "states_at_the_fermi_level_per_eV_per_atom_of_its_element": {"La 5d": 0.73, "La 4f": 0.07, "Cu 3d": 0.11, "Zn 3d": 0.013, "Al 3p": 0.31}}, "structure": {"cell": {"a": 4.3, "c": 10.608}, "sites": [["La", "2g", 0, 0.5, 0.243], ["Cu", "1a", 0, 0, 0], ["Zn", "1b", 0.5, 0.5, 0], ["Zn", "2g", 0, 0.5, 0.639], ["Al", "1c", 0.5, 0.5, 0.5], ["Al", "1d", 0, 0, 0.5], ["Al", "2g", 0, 0.5, 0.8787]], "relaxed_in": "r²SCAN", "starting_structure": "a calculated one from the Alexandria database"}, "ground_state": {"method": "r²SCAN", "program": "our DFT code", "energy_above_hull_meV_per_atom": 30, "magnetic_order": "none"}, "notes_on_the_results": {"notes": ["Within 1.5 eV of the Fermi level the density of states, per eV and atom and averaged over about 0.1 eV, is highest (0.74) at −0.65 eV. It stays above half of that from −2.48 to −0.08 eV, which reaches beyond those 1.5 eV. Within 1.5 eV of the Fermi level it is lowest (0.17) at +1.05 eV."]}, "run_times": {"this_property": ["Our DFT code, r²SCAN single point with density of states (10 atoms, 256 k-points, 1,575-point k-mesh for the density of states): 23 s on 16 vCPUs (AMD EPYC)."]}}